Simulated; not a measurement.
{"formula": "In2AsP", "space_group": "P-4m2", "property": "phonon spectrum", "method": {"name": "harmonic phonons by finite displacements in r²SCAN+rVV10", "program": "The DFT code for the forces and phonopy 4.13 for the interpolation, with our own scripts for the force constants and sums", "known_error": "In our tests of r²SCAN on insulators without moments, the highest optical frequency at Γ, without any longitudinal shift, was typically 1.3% from the measured one (91 crystals) and the entropy at 298 K 1.2% (62), with nine in ten within about 6 and 4%, but one soft polar mode was 30% too low."}, "notes": ["The force constants are from frozen waves at 7 distinct wavevectors, on a superlattice that is at least 11 Å across.", "The LO–TO splitting is from Born charges and ε∞ found by perturbation theory with r²SCAN.", "The optical frequencies at Γ are without the shift of the longitudinal modes.", "The sums over the modes are given whether or not the crystal survives to each temperature, and leave out anharmonicity and thermal expansion.", "An instability between the calculated wavevectors could be missed, as could a weak one to a uniform strain.", "The Debye temperature is that of a Debye spectrum with the same mean frequency, and can lie far from the usual one, which rests on the sound waves.", "The dispersion's lines are in the reciprocal axes of the conventional cell, and run from Γ up to the wave that doubles the primitive cell. A point with * is interpolated, which is least sure for the lowest branches, and can make a real mode imaginary. At ζ = 0 the longitudinal modes have their shift for that direction."], "caution": "The crystal's structure or ground state is in some doubt; see the notes after the results.", "structure": {"cell": {"a": 4.231, "c": 5.98}, "sites": [["In", "2g", 0, 0.5, 0.2578], ["As", "1a", 0, 0, 0], ["P", "1c", 0.5, 0.5, 0.5]], "relaxed_in": "r²SCAN+rVV10", "starting_structure": "a calculated one from the Materials Project"}, "values": {"has_imaginary_modes": false, "highest_frequency_cm-1": 329, "optical_frequencies_at_gamma_cm-1": [59, 59, 175, 215, 220, 220, 302, 302, 302], "highest_longitudinal_frequency_at_gamma_cm-1": 324, "frequencies_at_zone_boundary_cm-1": {"R": [45, 46, 48, 50, 157, 161, 217, 219, 220, 301, 305, 315], "Z": [50, 50, 58, 58, 106, 118, 218, 218, 236, 303, 303, 325], "X": [52, 60, 78, 80, 132, 135, 217, 219, 220, 302, 313, 325], "M": [55, 58, 58, 63, 173, 176, 215, 215, 223, 308, 313, 313], "A": [71, 71, 83, 92, 152, 154, 208, 208, 224, 311, 319, 319]}, "dispersion_cm-1": {"(ζ, 0, 0)": {"ζ = 0": [0, 0, 0, 59, 59, 175, 215, 220, 230, 302, 302, 324], "ζ = 1/8*": [20, 27, 43, 60, 67, 170, 213, 220, 231, 301, 303, 326], "ζ = 1/4*": [36, 52, 62, 76, 83, 160, 210, 219, 230, 303, 303, 329], "ζ = 3/8*": [47, 61, 70, 81, 110, 149, 212, 218, 226, 302, 308, 327], "ζ = 1/2": [52, 60, 78, 80, 132, 135, 217, 219, 220, 302, 313, 325]}, "(ζ, ζ, 0)": {"ζ = 0": [0, 0, 0, 59, 59, 175, 215, 220, 230, 302, 302, 324], "ζ = 1/8*": [31, 39, 54, 63, 74, 165, 209, 223, 229, 296, 314, 323], "ζ = 1/4*": [52, 60, 66, 86, 109, 155, 205, 226, 226, 296, 320, 323], "ζ = 3/8*": [56, 61, 65, 71, 154, 167, 209, 220, 225, 302, 316, 321], "ζ = 1/2": [55, 58, 58, 63, 173, 176, 215, 215, 223, 308, 313, 313]}, "(0, 0, ζ)": {"ζ = 0": [0, 0, 0, 59, 59, 175, 220, 220, 226, 302, 302, 323], "ζ = 1/8*": [16, 16, 30, 60, 60, 169, 219, 219, 228, 302, 302, 323], "ζ = 1/4*": [31, 31, 58, 61, 61, 155, 219, 219, 232, 303, 303, 324], "ζ = 3/8*": [43, 43, 60, 60, 85, 136, 218, 218, 235, 303, 303, 325], "ζ = 1/2": [50, 50, 58, 58, 106, 118, 218, 218, 236, 303, 303, 325]}}, "density_of_states": {"bin_width_cm-1": 20, "percent_of_modes": [0, 1, 12, 17, 4, 2, 3, 9, 1, 0, 14, 11, 0, 0, 3, 15, 7]}, "mean_frequency_cm-1": 176, "mean_frequency_by_element_cm-1": {"In": 121, "As": 178, "P": 285}, "debye_temperature_of_the_mean_frequency_K": 338, "widest_gap_cm-1": 59, "branch_groups": [{"branches": 6, "range_cm-1": [0, 176], "kinetic_energy_percent": {"In": 80, "As": 14}}, {"branches": 3, "range_cm-1": [205, 236], "kinetic_energy_percent": {"As": 71, "In": 28}}, {"branches": 3, "range_cm-1": [295, 329], "kinetic_energy_percent": {"P": 88, "In": 11}}], "zero_point_energy_meV_per_atom": 32.8, "vibrational_free_energy_meV_per_atom": {"50 K": 32, "100 K": 27, "200 K": 6, "298 K": -25, "600 K": -164, "1000 K": -406}, "vibrational_entropy_J_per_K_mol_atoms": {"50 K": 5.3, "100 K": 13.3, "200 K": 26.1, "298 K": 35.0, "600 K": 51.7, "1000 K": 64.3}, "isochoric_heat_capacity_J_per_K_mol_atoms": {"50 K": 8.2, "100 K": 15.1, "200 K": 21.3, "298 K": 23.1, "600 K": 24.5, "1000 K": 24.8}, "isochoric_specific_heat_at_298_K_J_per_g_K": 0.276, "mean_on_site_force_constant_N_per_m": {"In": 137, "As": 161, "P": 159}, "rms_displacement_along_one_axis_at_298_K_Å": {"In": 0.107, "As": 0.1, "P": 0.098}, "rms_displacement_along_one_axis_at_0_K_Å": {"In": 0.041, "As": 0.042, "P": 0.05}, "rms_displacement_by_axis_at_298_K_Å": {"In": {"c": 0.107, "perpendicular to c": 0.106}, "As": {"c": 0.098, "perpendicular to c": 0.1}, "P": {"c": 0.1, "perpendicular to c": 0.098}}}, "ground_state": {"method": "r²SCAN+rVV10", "program": "dft", "energy_above_hull_meV_per_atom": 5, "magnetic_order": "none"}, "notes_on_the_results": {"notes": ["The zone's boundary is listed only where a wave doubles the cell. The softest mode there has 64% of its kinetic energy on In and 36% on As, and moves the atoms mostly perpendicular to c.", "The remaining notes are on the crystal's structure and ground state.", "At its size, the gap in r²SCAN+rVV10 is typically 20 to 40% too narrow, by our tests, and can be under half the real one."]}, "run_times": {"this_property": ["r²SCAN+rVV10 single point (4 atoms, 512 k-points): 14 s on 4 vCPUs (AMD EPYC).", "r²SCAN+rVV10 single point, 27 runs: from 8 s (4 atoms, 512 k-points) to 35 s (16 atoms, 128 k-points) on 16 vCPUs (AMD EPYC), summing to 7.5 min.", "r²SCAN DFPT permittivity and Born charges with their ground state (4 atoms, 392 k-points, further k-points of its own for the field's response): 71 s on 4 vCPUs (AMD EPYC).", "phonopy, phonon spectrum and thermal properties from given force constants (4 atoms): 2 s on 4 vCPUs (AMD EPYC).", "phonopy, phonon density of states from given force constants (4 atoms): 1 s on 4 vCPUs (Intel Xeon).", "phonopy, phonon dispersion from given force constants (4 atoms): 1 s on 4 vCPUs (Intel Xeon).", "Together these used 2.1 vCPU-hours."]}}